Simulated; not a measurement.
{"formula": "InGa2SnS6", "space_group": "C2/c", "property": "relaxed structure and formation energy", "method": {"name": "r²SCAN", "program": "dft", "known_error": "On compounds other than oxides and halides in our tests, it missed measured formation enthalpies by 0.06 eV per atom and volumes by 1.6% on average. Its competing phases and elements may have used any of our builds. Put on one zero, their energies agreed within 0.13 meV per atom in nine of ten, but about one magnetic run in fifty ended in another state."}, "notes": ["A learned potential took the relaxation's first steps, and DFT finished it. No distortion of lower symmetry was looked for, except any that an order of spins or orbitals brings, so the crystal may be unstable against one.", "The values with spin–orbit coupling rest on a further run, with no atom moved. All the others leave it out.", "The hull is built from a list of measured and predicted phases of these elements, in the same method. Most of those were relaxed by a learned potential and then loosely by DFT, which in a few left the potential's cell as it was.", "The states at the Fermi level are averaged over about 0.1 eV.", "A label such as S1 counts that element's sites, in the structure's order.", "Our list of phases has no other structure of this formula, so none was compared."], "structure": {"cell": {"a": 12.229, "b": 11.54, "c": 6.473, "beta": 101.7}, "sites": [["In", "4e", 0, 0.2222, 0.25], ["Ga", "8f", 0.187, 0.0884, 0.7975], ["Sn", "4e", 0, 0.6, 0.25], ["S", "8f", 0.1199, 0.406, 0.1413], ["S", "8f", 0.13, 0.2512, 0.6126], ["S", "8f", 0.1344, 0.0774, 0.1156]], "relaxed_in": "r²SCAN", "before_relaxation": {"source": "a calculated one from the Alexandria database", "space_group": "C2/c", "cell": {"a": 12.339, "b": 11.661, "c": 6.536, "beta": 101.87}, "sites": [["In", "4e", 0, 0.2216, 0.25], ["Ga", "8f", 0.1869, 0.0881, 0.7959], ["Sn", "4e", 0, 0.6004, 0.25], ["S", "8f", 0.1193, 0.4064, 0.1429], ["S", "8f", 0.1309, 0.2513, 0.6111], ["S", "8f", 0.1362, 0.0785, 0.1157]]}}, "values": {"formation_energy_eV_per_atom": -0.646, "energy_above_hull_meV_per_atom": 86, "cohesive_energy_eV_per_atom": 3.55, "band_gap_eV": 0.0, "states_at_fermi_level_per_eV_per_atom": 0.22, "unenhanced_sommerfeld_coefficient_mJ_per_K2_per_mol_of_atoms": 0.51, "density_g_per_cm3": 4.2, "volume_Å3_per_atom": 22.36, "magnetic_order": "none", "formation_energy_with_spin_orbit_eV_per_atom": -0.643, "band_gap_with_spin_orbit_eV": 0.0, "states_at_fermi_level_with_spin_orbit_per_eV_per_atom": 0.22, "dimensions_of_bonding": 3, "is_polar": false, "nearest_neighbours_Å": {"Ga–S": 2.26, "In–S": 2.58, "Sn–S": 2.61}, "neighbours": {"In": "6 S (2 at 2.58, 2 at 2.61 and 2 at 2.75 Å) [InS₆ octahedron, angles 79 to 101°]", "Ga": "4 S at 2.26 to 2.31 Å [GaS₄ tetrahedron, angles 105 to 114°]", "Sn": "6 S (2 at 2.61, 2 at 2.66 and 2 at 2.84 Å) [SnS₆ octahedron, angles 76 to 98°]", "S1": "1 Ga at 2.31 Å, 2 Sn at 2.66 and 2.84 Å and 1 In at 2.75 Å", "S2": "1 Ga at 2.26 Å, 1 In at 2.58 Å and 1 Sn at 2.61 Å", "S3": "2 Ga at 2.27 and 2.28 Å (114° apart) and 1 In at 2.61 Å"}, "shortest_distances_of_other_pairs_Å": {"Ga–Ga": 3.83, "In–Sn": 3.83, "Sn–Sn": 3.98}, "lowest_mixture_of_other_formulas": [{"formula": "Ga4SnS7", "space_group": "Pc", "share_of_atoms": 0.6, "formation_energy_eV_per_atom": -0.777}, {"formula": "In2S3", "space_group": "I4_1/amd", "share_of_atoms": 0.25, "formation_energy_eV_per_atom": -0.767, "structure_is_from": "the Materials Project"}, {"formula": "SnS2", "space_group": "P-3m1", "share_of_atoms": 0.15, "formation_energy_eV_per_atom": -0.492, "structure_is_from": "the Materials Project"}], "energy_above_that_mixture_meV_per_atom": 86}, "notes_on_the_results": {"notes": ["Through its 6 S, In shares edges with 3 Sn, and corners with 8 Ga. Through its 4 S, Ga shares corners with 4 In, 2 Ga (Ga–S–Ga 114°) and 3 Sn. Through its 6 S, Sn shares edges with 3 In and 2 Sn, and corners with 6 Ga.", "The formation energy is relative to tetragonal In, α-Ga, grey Sn and orthorhombic S₈.", "No lower state came from starting with parallel or opposed spins.", "It has no gap, as the valence and conduction bands overlap, by at least 0.21 eV.", "With spin–orbit coupling it has no gap, as the valence and conduction bands overlap by at least 0.21 eV. Without it there is none, as they overlap by at least 0.21 eV. The two overlaps come from different k-points, so a change in them needn't all be the coupling's."]}, "run_times": {"relaxation_and_ground_state": ["The learned potential PET-MAD, first guess at the structure, which DFT may not use (20 atoms): 13 s on 4 vCPUs (AMD EPYC).", "r²SCAN single point (20 atoms, 24 k-points, spin-polarised): 23 s on 4 vCPUs (AMD EPYC).", "r²SCAN single point, 11 runs: from 8 s (20 atoms, 75 k-points, light settings) to 46 s (40 atoms, 54 k-points, spin-polarised, light settings) on 16 vCPUs (AMD EPYC), summing to 3.4 min.", "r²SCAN relaxation (20 atoms, 90 k-points, 6 steps): 25 s on 16 vCPUs (AMD EPYC).", "r²SCAN single point with band energies, 3 runs (20 atoms, 120 k-points): from 14 s (bands at 15 k-points) to 40 s (bands at 180 k-points) on 16 vCPUs (AMD EPYC), summing to 79 s.", "r²SCAN single point with density of states (20 atoms, 54 k-points, 432-point k-mesh for the density of states): 14 s on 16 vCPUs (AMD EPYC).", "r²SCAN+SOC single point with density of states (20 atoms, 54 k-points, 432-point k-mesh for the density of states): 77 s on 16 vCPUs (AMD EPYC).", "r²SCAN+SOC single point with band energies (20 atoms, 54 k-points, bands at 11 k-points): 29 s on 16 vCPUs (AMD EPYC).", "Together these used 1.9 vCPU-hours."]}}